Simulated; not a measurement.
{"formula": "Hf13S24", "space_group": "P-1", "property": "band gap", "method": {"name": "HSE06, without phonons or spin–orbit coupling", "program": "dft", "known_error": "In our tests HSE06 closed several narrow gaps, of up to 0.3 eV, and an optical one of 0.75 eV. A zero can also be false where the real crystal has a lower symmetry."}, "notes": ["The calculation keeps the crystal's symmetry, so it could miss a gap that needs orbitals or charges to order, or atoms to pair."], "structure": {"cell": {"a": 9.435, "b": 9.437, "c": 10.882, "alpha": 67.35, "beta": 67.32, "gamma": 83.54}, "sites": [["Hf", "1a", 0, 0, 0], ["Hf", "1c", 0, 0.5, 0], ["Hf", "1d", 0.5, 0, 0], ["Hf", "2i", 0.0046, 0.5028, 0.6609], ["Hf", "2i", 0.248, 0.2572, 0.1674], ["Hf", "2i", 0.2491, 0.2549, 0.4966], ["Hf", "2i", 0.2582, 0.2581, 0.8282], ["Hf", "2i", 0.4919, 0.0015, 0.3343], ["S", "2i", 0.038, 0.7046, 0.4177], ["S", "2i", 0.0402, 0.708, 0.0842], ["S", "2i", 0.0373, 0.7016, 0.7541], ["S", "2i", 0.2084, 0.043, 0.0826], ["S", "2i", 0.2102, 0.0428, 0.7503], ["S", "2i", 0.2102, 0.0488, 0.4133], ["S", "2i", 0.2859, 0.4567, 0.2529], ["S", "2i", 0.2877, 0.4568, 0.9196], ["S", "2i", 0.2896, 0.4566, 0.5833], ["S", "2i", 0.4599, 0.7966, 0.2477], ["S", "2i", 0.4672, 0.7985, 0.5772], ["S", "2i", 0.4663, 0.7978, 0.9133]], "relaxed_in": "r²SCAN", "starting_structure": "a guess, made by putting other elements into another crystal's structure, and relaxing or resizing it with learned potentials"}, "values": {"band_gap_eV": 0.0}, "ground_state": {"method": "r²SCAN", "program": "dft", "energy_above_hull_meV_per_atom": 13, "band_gap_eV": 0.0, "band_gap_with_spin_orbit_eV": 0.0, "magnetic_order": "none"}, "notes_on_the_results": {"notes": ["The remaining notes are on the crystal's structure and ground state.", "The ground state's Fermi level lies about 0.6 eV above a gap of about 1.2 eV, with 4 electrons between them for every 37 atoms."]}, "run_times": {"this_property": ["HSE06 single point with band energies (37 atoms, 12 k-points, bands at 14 k-points): 18 min on 32 vCPUs (AMD EPYC)."]}}